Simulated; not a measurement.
{"formula": "La4Si2O7Se3", "space_group": "I4_1/amd", "property": "point defect", "of": {"defect": "F on Se's site", "site": ["Se", "4a", 0, 0.75, 0.125]}, "method": {"name": "r²SCAN supercell at one k-point, searched from several starting structures in PBEsol, corrected for its size, and set against HSE06's band edges", "program": "VASP 6.6.1, with our DFT code for the band edges and the permittivity, and pydefect 0.10.1 for the correction"}, "notes": ["Charges from +1 to −1 were calculated, in a supercell of 64 atoms whose images lie 11.4 Å apart. There, at one mean-value k-point, away from Γ, VASP relaxed twelve defect structures with PBEsol, and then, with r²SCAN, the best at each charge that the defect held. A relaxation stops, often at its first step in the second functional, once it is predicted to gain under 4 meV more in the first or 8 meV in the second, and that gain is counted. One that runs out of steps may have up to 50 meV left. The size correction (after Kumagai and Oba) uses a static permittivity of 17.6 to 18.1 by axis. Of three sites it is on the one that is lowest at a charge of +1, by 0.53 and 0.70 eV in PBEsol. Its other charges were started only there, and on another site its levels may differ.", "The remaining notes are on the crystal's structure and ground state.", "The gap in r²SCAN is typically 20 to 30% too narrow, by our tests."], "caution": "Some of these results are doubtful; see the notes after them.", "structure": {"origin_choice": 2, "cell": {"a": 12.307, "c": 14.75}, "sites": [["La", "16g", 0.1719, 0.4219, 0.875], ["La", "16h", 0, 0.0094, 0.3343], ["Si", "16h", 0, 0.1266, 0.0944], ["O", "8e", 0, 0.25, 0.1376], ["O", "16h", 0, 0.0274, 0.1698], ["O", "32i", 0.1155, 0.1098, 0.0421], ["Se", "4a", 0, 0.75, 0.125], ["Se", "4b", 0, 0.25, 0.375], ["Se", "16f", 0.3529, 0, 0]], "relaxed_in": "r²SCAN", "starting_structure": "a calculated one from the Materials Project"}, "values": {"host_band_gap_eV": 3.33, "stable_charges": [1, 0], "transition_levels": [{"charges": "+1/0", "above_valence_band_eV": 3.23, "below_conduction_band_eV": 0.1, "kind": "shallow donor"}], "formation_energy_with_fermi_level_at_valence_band_top_eV": {"+1": -1.29, "0": 1.94}, "formation_energy_with_fermi_level_in_mid_gap_eV": 0.37, "growth_for_these_energies": {"favours_the_defect": "most", "chemical_potentials_from_elements_at_0_K_eV": {"F": -4.91, "Se": -1.68}, "in_equilibrium_with": ["elemental Si", "solid SiO₂ from the Materials Project", "solid La₂SiO₄Se from the Materials Project", "solid LaSeF from the Materials Project"]}}, "ground_state": {"method": "r²SCAN", "program": "our DFT code", "energy_above_hull_meV_per_atom": 0, "magnetic_order": "none"}, "notes_on_the_results": {"notes": ["Aligned by the mean electrostatic potential, HSE06's valence-band top lies 0.29 eV below r²SCAN's, and its conduction-band bottom 0.32 eV above r²SCAN's, whose gap is 2.73 eV with the supercell's settings. Unless it is said below, a deep level stays put while those edges move, so its depth changes by that edge's shift.", "The level (+1/0) is shallow: no deeper state of its electron was found by a search that began in PBEsol, and a hydrogen-like model with a calculated band mass of 2.3 free-electron masses binds it by roughly 0.096 eV.", "At a charge of +1, it has 2 La at 2.50 Å, 11 O at 2.90 to 3.51 Å and 3 Si at 3.33 to 3.60 Å, where Se had 4 La at 2.99 Å, 12 O at 3.33 to 3.48 Å and 4 Si at 3.57 Å (of which 2 La are now 3.53 Å away, 1 Si is now 3.81 Å away and 1 O is now 4.03 Å away), and lies 0.6 Å off the site.", "Much of the conduction-band bottom lies on La, whose 4f levels r²SCAN misplaces, so the defect's levels are less sure than usual. At a charge of −1 the extra electrons spread widely from each of the search's usual starting structures that settled in PBEsol, whose conduction band lies too low. So four distorted starting structures were relaxed again at a k-point where that band lies 0.14 eV higher. None gave a settled structure with those electrons localised in the gap. A DX centre isn't ruled out.", "F₂ and O₂ are taken as no richer than at 1000 K and 1 bar, and all else is at 0 K. With the Fermi level less than 1.29 eV above the valence-band top its energy is below zero, so it would form until it had pushed the Fermi level back.", "Only the nearest neighbours are listed, so longer bonds may be left out. HSE06 often makes so wide a gap too narrow, by a few tenths of an eV or, in the widest, by over 2 eV, so levels may lie further from one edge or both than is given, and one just inside the true gap may be missed. The edges' error also passes into the formation energies of charged states, and of those with a shallow or localised carrier."], "on_the_method": {"known_error": "Twenty donors' levels were 0.15 eV from measured ones on average, but the seven deeper than 0.1 eV were 0.4 off and the worst 1.4; formation energies were 0.5 eV off for Schottky and Frenkel pairs, nearly all in halides, and a like calculation of neutral oxygen vacancies was 0.8 eV off."}}, "run_times": {"this_property": ["Our DFT code, r²SCAN single point (64 atoms, 2×2×2 k-mesh): 23 s on 4 vCPUs (AMD EPYC).", "Our DFT code, HSE06 single point with band energies (64 atoms, 2×2×2 k-mesh, bands at 1 k-point): 14 min on 32 vCPUs (AMD EPYC).", "Our DFT code, r²SCAN single point with band energies (64 atoms, 16 k-points, bands at 4 k-points): 23 s on 16 vCPUs (AMD EPYC).", "Our DFT code, r²SCAN DFPT Γ-point phonons, permittivity and Born charges with their ground state (64 atoms, 16 k-points, further k-points of its own for the field's response): 5.2 min on 16 vCPUs (AMD EPYC).", "pydefect, finite-size charge corrections, 13 runs: 2 to 3 s each on 4 vCPUs, summing to 31 s.", "Its runs, timed or not, include those on the perfect crystal, and any on an element, but not those behind its hull of competing phases."]}}